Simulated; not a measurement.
{"formula": "Ni6SnAs", "space_group": "P4/mmm", "property": "plasma frequency and Fermi velocity", "method": {"name": "r²SCAN", "program": "The DFT code and BoltzTraP2 26.3.1", "known_error": "In our tests on 28 metals, its plasma frequencies missed the measured ones by 13% in the median and were mostly too high, most of all in the magnets Fe and FeSn, at 1.7 and 2.6 times the measured."}, "notes": ["BoltzTraP2 interpolated the bands from 216 irreducible k-points. The sums over the Fermi surface are at 300 K, without spin–orbit coupling. The plasma frequency is Drude's, unscreened. All electrons are taken to have one mean free path λ, which isn't calculated. Correlations that make electrons heavier are left out."], "values": {"plasma_frequency_eV": 2.91, "rms_fermi_velocity_1e5_m_per_s": 2.79, "resistivity_times_mean_free_path_1e-16_ohm_m2": 17.2, "lowest_plasma_frequency_eV": 2.51, "highest_plasma_frequency_eV": 3.09, "resistivity_times_mean_free_path_along_best_axis_1e-16_ohm_m2": 15.4, "resistivity_times_mean_free_path_along_worst_axis_1e-16_ohm_m2": 22.8}, "structure": {"cell": {"a": 3.624, "c": 7.217}, "sites": [["Ni", "1a", 0, 0, 0], ["Ni", "1b", 0, 0, 0.5], ["Ni", "4i", 0, 0.5, 0.2634], ["Sn", "1c", 0.5, 0.5, 0], ["As", "1d", 0.5, 0.5, 0.5]], "relaxed_in": "r²SCAN", "starting_structure": "a calculated one from the Alexandria database"}, "ground_state": {"method": "r²SCAN", "program": "dft", "energy_above_hull_meV_per_atom": 44, "magnetic_order": "none"}, "notes_on_the_results": {"notes": ["The plasma frequency is 3.09 eV in the ab plane and 2.51 along c, with a root mean square of 2.91. On their own k-mesh, these sums have 0.49 states per eV and atom at the Fermi level.", "The resistivity times λ is 15.4 × 10⁻¹⁶ Ω m² in the ab plane and 22.8 along c, with a harmonic mean of 17.2."]}, "run_times": {"this_property": ["r²SCAN single point with band energies, 2 runs (8 atoms, 486 k-points): 12 s (bands at 90 k-points) and 18 s (bands at 216 k-points) on 4 vCPUs (AMD EPYC).", "r²SCAN single point with band energies (8 atoms, 486 k-points, bands at 320 k-points): 13 s on 16 vCPUs (AMD EPYC).", "BoltzTraP2, band interpolation and Boltzmann transport, 2 runs (8 atoms, 8 bands): 5 s (90 irreducible k-points) and 7 s (216 irreducible k-points) on 4 vCPUs (Intel Xeon).", "Together these used 6.3 vCPU-minutes."]}}